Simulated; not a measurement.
{"formula": "FrCo3O6", "space_group": "C2/m", "property": "orbital make-up of the electronic states", "method": {"name": "r²SCAN+U (U = 2.3 eV on Co), with Löwdin's projections of the states", "program": "our DFT code", "known_error": "In our tests on eleven compounds of Cr to Ni, VASP's U, which acts on other orbitals than our DFT code's, gave the d states 1 to 9 points more of the valence edge, in one made the lowest empty state another band's, and moved the d states' centre up by up to 0.4 eV and the anion's p down by up to 0.6 in the five where those were compared, while another choice of orbitals often changes a share by 10 to 60% of itself."}, "notes": ["Our DFT code projects the states on free atoms' orbitals, made orthogonal by Löwdin's method, and our own script averages over energy, so counts and shares are approximate.", "A shell's centre is the mean energy of the middle 80% of its filled states, over all its element's atoms, and its marks are the means around their 10% and 90% points. Its count includes its share of the bonds, so a formally empty shell has one too.", "What a shell has below the lowest energy that is counted, as in the 2s bands of N, O and F, is left out, so its count can be short.", "Energies are from the valence-band top, and states are counted down to −12 eV. A shell may have gaps between its marks, so its centre is a mean and needn't be a level. Weight in a distant band can pull a mark far out, and the centre too.", "The U lowers the filled states of the shell that it acts on and raises the empty ones, so these figures depend on its size.", "The shares of the highest filled and the lowest empty state are means over any states that are degenerate with them. Those within 0.3 eV can differ, since a flatter band nearby can outweigh that state.", "The rest of the states lies in shells that aren't named, such as most elements' outer s, or in no orbital, as between the atoms. Most metals' empty p shells aren't projected on, so their neighbours' counts and shares take in part of that weight.", "The values leave out spin–orbit coupling.", "The remaining notes are on the crystal's structure and ground state.", "Nearly all the compounds of Fr from which the hull is built are copies of like elements' compounds, so a missing competing phase is likelier than usual.", "In our tests on oxides, the gap in r²SCAN with a U missed measured ones by 0.5 eV on average, and was about as often too wide as too narrow.", "r²SCAN+U can choose the wrong magnetic order, or give one to a crystal that really has none."], "caution": "The crystal's structure or ground state is in some doubt; see the notes after the results.", "values": {"filled_shells": {"Co 3d": {"electrons_per_atom": 7.0, "centre_eV": -2.88, "lower_mark_eV": -5.7, "upper_mark_eV": -0.4}, "O 2p": {"electrons_per_atom": 4.9, "centre_eV": -2.97, "lower_mark_eV": -5.7, "upper_mark_eV": -0.5}}, "shares_within_0.3_eV_of_the_valence_band_top_percent": {"Co 3d": 54, "O 2p": 44, "the rest": 2}, "shares_within_0.3_eV_of_the_conduction_band_bottom_percent": {"Co 3d": 78, "O 2p": 19, "the rest": 2}, "shares_of_the_highest_filled_state_percent": {"O 2p": 55, "Co 3d": 42, "the rest": 2}, "shares_of_the_lowest_empty_state_percent": {"Co 3d": 87, "O 2p": 12, "the rest": 2}}, "structure": {"cell": {"a": 4.877, "b": 8.432, "c": 7.429, "beta": 104.34}, "sites": [["Fr", "2a", 0, 0, 0], ["Co", "2d", 0, 0.5, 0.5], ["Co", "4h", 0, 0.1667, 0.5], ["O", "4i", 0.2143, 0, 0.6331], ["O", "8j", 0.2176, 0.3311, 0.6322]], "relaxed_in": "r²SCAN+U (U = 2.3 eV on Co)", "starting_structure": "a guess, made by putting other elements into another crystal's structure, with its cell estimated from like compounds, by learned potentials and a fit to DFT's volumes"}, "ground_state": {"method": "r²SCAN+U", "program": "our DFT code", "energy_above_hull_meV_per_atom": 0, "magnetic_order": "antiferromagnetic"}, "notes_on_the_results": {"notes": ["The remaining notes are on the crystal's structure and ground state.", "The electrons with a U may settle in several states, and this is the lowest that a search found in this cell."]}, "run_times": {"this_property": ["Our DFT code, r²SCAN+U single point with density of states (20 atoms, 80 k-points, 768-point k-mesh for the density of states, spin-polarised): 1.9 min on 16 vCPUs (Intel Xeon)."]}}